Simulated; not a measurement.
{"formula": "ScTi2ZnN", "space_group": "P4/mmm", "property": "magnetic moments under pressure", "method": {"name": "r²SCAN, from cells of slightly less and more volume with the shape and atoms relaxed, at 0 K", "program": "dft", "known_error": "In our tests of r²SCAN on three strongly magnetic metals, the net moment's fall with pressure was within 12% of the measured one in two of them, but three times too small in YFe₂, and in 29 crystals whose d ln m/d ln V was 1 or more, another meta-GGA found no magnetic order in half, and typically differed by a factor of two in the rest."}, "caution": "The crystal's structure or ground state is in some doubt; see the notes after the results.", "structure": {"cell": {"a": 4.11, "c": 4.338}, "sites": [["Sc", "1a", 0, 0, 0], ["Ti", "2e", 0, 0.5, 0.5], ["Zn", "1c", 0.5, 0.5, 0], ["N", "1b", 0, 0, 0.5]], "relaxed_in": "r²SCAN", "starting_structure": "a calculated one from the Alexandria database"}, "values": {"log_moment_slope_with_log_volume": 4.67, "hydrostatic_bulk_modulus_GPa": 146}, "ground_state": {"method": "r²SCAN", "program": "dft", "energy_above_hull_meV_per_atom": 45, "magnetic_order": "antiferromagnetic"}, "notes_on_the_results": {"notes": ["With 2% less and more volume (steps of 0.02 in ln V), and the shape and atoms relaxed, in the same magnetic order, the pressure changes by +3.04 and −2.78 GPa, which is a bulk modulus of 146 GPa. Each 1% of volume changes a by 0.30% and c by 0.39%.", "The integral of the spin density's size, which is 0.18 μB per atom, changes by −8.62% when squeezed and by +10.06% when stretched, so d ln m/d ln V is 4.67.", "The remaining notes are on the crystal's structure and ground state.", "Only some starts reach its moments, and DFT often gives such a metal moments that the real one lacks, so this one's may not be real."]}, "run_times": {"this_property": ["r²SCAN relaxation in a fixed cell, 5 runs (10 atoms, 576 k-points, spin-polarised, 1 step): 10 to 22 s each on 16 vCPUs, summing to 73 s."]}}